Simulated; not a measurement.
{"formula": "MoSeS", "space_group": "P-3m1", "property": "point defect", "of": {"defect": "S vacancy"}, "method": {"name": "r²SCAN+rVV10 supercell at one k-point, searched from several starting structures in PBEsol, corrected for its size, and set against HSE06's band edges", "program": "VASP 6.6.1, with our DFT code for the band edges and the permittivity, and pydefect 0.10.1 for the correction", "known_error": "Seven anion vacancies' levels were 0.6 eV from measured ones on average; formation energies were 0.5 eV off for Schottky and Frenkel pairs, nearly all in halides, and a like calculation of neutral oxygen vacancies was 0.8 eV off."}, "notes": ["Charges from +2 to −2 were calculated, in a supercell of 54 atoms whose images lie 9.7 Å apart. There, at one mean-value k-point, away from Γ, VASP relaxed nine defect structures with PBEsol, and then, with r²SCAN+rVV10, the best at each charge that the defect held. A relaxation stops, often at its first step in the second functional, once it is predicted to gain under 4 meV more in the first or 8 meV in the second, and that gain is counted. One that runs out of steps may have up to 50 meV left. The size correction (after Kumagai and Oba) uses a static permittivity of 6.1 to 15.8 by axis."], "caution": "Some of these results are doubtful; see the notes after them.", "structure": {"cell": {"a": 3.241, "c": 12.871}, "sites": [["Mo", "2c", 0, 0, 0.2375], ["Se", "2d", "1/3", "2/3", 0.3688], ["S", "2d", "1/3", "2/3", 0.1193]], "relaxed_in": "r²SCAN+rVV10", "starting_structure": "a calculated one from the Materials Project"}, "values": {"host_band_gap_eV": 1.29, "stable_charges": [0, -1], "transition_levels": [{"charges": "0/-1", "above_valence_band_eV": 0.94, "below_conduction_band_eV": 0.36}], "formation_energy_with_fermi_level_at_valence_band_top_eV": {"0": 1.8, "-1": 2.74}, "formation_energy_with_fermi_level_in_mid_gap_eV": 1.8, "growth_for_these_energies": {"favours_the_defect": "most", "chemical_potentials_from_elements_at_0_K_eV": {"S": -1.49}, "in_equilibrium_with": ["the phases into which the crystal would decompose, in its place", "elemental Mo", "solid MoS₂ from the Materials Project"]}, "opposite_growth": {"chemical_potentials_from_elements_at_0_K_eV": {"S": -0.35}, "in_equilibrium_with": ["the phases into which the crystal would decompose, in its place", "elemental Se", "solid MoS₂ from the Materials Project", "solid Mo₃Se₄S₂ from our own calculations"], "adds_to_formation_energy_eV": 1.13}, "unpaired_electrons": {"0": 0, "-1": 1}, "capture_of_a_carrier": {"charge_before": -1, "captures": "hole", "zero_phonon_line_eV": 0.94, "relaxation_energy_eV": 0.06, "mean_phonon_energy_meV": null, "huang_rhys_factor": null, "classical_barrier_to_nonradiative_capture_eV": null, "emission_peak_if_radiative_eV": 0.88, "emission_width_at_300_K_eV": 0.13}}, "ground_state": {"method": "r²SCAN+rVV10", "program": "our DFT code", "energy_above_hull_meV_per_atom": 16, "magnetic_order": "none"}, "notes_on_the_results": {"notes": ["Aligned by the mean electrostatic potential, HSE06's valence-band top lies 0.25 eV below r²SCAN+rVV10's, and its conduction-band bottom 0.19 eV above r²SCAN+rVV10's, whose gap is 0.86 eV with the supercell's settings. Unless it is said below, a deep level stays put while those edges move, so its depth changes by that edge's shift.", "At a charge of 0, its 3 nearest Mo (at first 2.41 Å away) move about 0.05 Å inwards. At a charge of −1, with one unpaired electron and 57% of the atoms' spin on one Mo, its 3 nearest Mo (at first 2.41 Å away) move by under 0.05 Å on average.", "These energies put the crystal 16 meV per atom above its competing phases of other formulas, which is within the functional's error, so it is taken as level with them, which narrows the chemical potentials' range or fixes them.", "At a charge of −1 the defect can capture a hole from the valence-band top, which frees 0.94 eV. The atoms then move, by 1.2 amu^½ Å in mass-weighted distance, and give 0.06 eV to phonons, so the emission peaks at 0.88 eV. They relax too little within the cell for the phonons' energy to be told from noise, but by a classical estimate the band is 0.13 eV wide at half its height at 300 K. As it came, that energy is 25 meV, for a Huang–Rhys factor of 2.5, which is only for information. The two states' parabolas cross 3.1 eV up, which is the classical barrier to capture without light. Any error in HSE06's gap passes into these energies. With so little relaxation the barrier can't be told from noise either. In our tests in GaN, this method's emission peaks were 0.15 to 0.9 eV too low.", "These numbers aren't settled, and are only for information. With the Fermi level at the valence-band top, the formation energy came out at 4.17 eV at a charge of −2.", "The remaining notes are on the crystal's structure and ground state.", "At its size, the gap in r²SCAN+rVV10 is typically 20 to 40% too narrow, by our tests, and can be under half the real one."]}, "run_times": {"this_property": ["Our DFT code, r²SCAN single point, 2 runs (6 atoms): 4 s (98 k-points) and 16 s (432 k-points) on 4 vCPUs.", "Our DFT code, r²SCAN single point with band energies, 4 runs (6 atoms, 225 k-points): from 3 s (bands at 21 k-points) to 8 s (bands at 31 k-points) on 4 vCPUs, summing to 25 s.", "Our DFT code, HSE06 single point with band energies (6 atoms, 225 k-points, bands at 3 k-points): 1.7 min on 16 vCPUs (Intel Xeon).", "Our DFT code, HSE06 single point (6 atoms, 225 k-points): 18 s on 16 vCPUs (AMD EPYC).", "Our DFT code, r²SCAN DFPT Γ-point phonons, permittivity and Born charges with their ground state (6 atoms, 225 k-points, further k-points of its own for the field's response): 49 s on 4 vCPUs (Intel Xeon 6975P-C).", "pydefect, finite-size charge corrections, 10 runs: 2 to 4 s each on 4 vCPUs (AMD EPYC), summing to 32 s.", "Its runs, timed or not, include those on the perfect crystal, and any on an element, but not those behind its hull of competing phases."]}}